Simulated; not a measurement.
{"series": "Mg adatoms on metals' bcc (100) faces", "what_changes": "the substrate's metal", "about": "These values are gathered from the members' own records, and the series may have further members that aren't given here. A pair of members is compared in the methods that have both. The methods disagree on it if two put it in opposite orders, each by more than any stated margin, and it's otherwise too close to tell if one is within that margin. Signs are counted likewise. A percentage is null where the mean size is within the margin. Agreement between methods doesn't show that they're right.", "quantities": [{"quantity": "barrier for hopping, in the easiest direction, in eV", "methods_and_checks": ["Plane-wave PAW in the DFT code. Sites and paths were searched on a learned potential that was corrected to each member's first method, and were converged in every semilocal one, while any hybrid's values are single points. A barrier for hopping is the highest saddle on the lowest route that was found from the adatom's lowest site to a copy of it, less that site's energy. On flat faces, mostly of metals, r²SCAN+rVV10's barriers have a median error of 26% against 87 measurements, which misses our mark of 20%."], "members": [{"member": "Fe(100)", "RPBE": 0.234, "r²SCAN+rVV10": 0.307}, {"member": "Nb(100)", "r²SCAN+rVV10": 0.471, "PBEsol": 0.471, "RPBE": 0.399}, {"member": "Mo(100)", "note": "Its own record lists a doubt.", "PBEsol": 0.539, "r²SCAN+rVV10": 0.458, "RPBE": 0.442}, {"member": "Ta(100)", "r²SCAN+rVV10": 0.506, "PBEsol": 0.475, "RPBE": 0.412}, {"member": "W(100)", "note": "Its own record lists a doubt.", "r²SCAN+rVV10": 0.532, "PBEsol": 0.543, "RPBE": 0.482}], "agreement": {"margin": 0.02, "r²SCAN+rVV10 against RPBE": {"on_each_member's_sign": {"agree": 5, "disagree": 0}, "on_each_pair's_order": {"agree": 7, "disagree": 1, "too_close_to_tell": 2}, "mean_difference": 0.061, "mean_absolute_difference_as_percent_of_the_mean_size": 15.5, "mean_absolute_difference_in_changes_between_members_as_percent_of_their_mean_size": 33.2}, "PBEsol against RPBE": {"on_each_member's_sign": {"agree": 4, "disagree": 0}, "on_each_pair's_order": {"agree": 4, "disagree": 0, "too_close_to_tell": 2}, "mean_difference": 0.0733, "mean_absolute_difference_as_percent_of_the_mean_size": 16.9, "mean_absolute_difference_in_changes_between_members_as_percent_of_their_mean_size": 41.9}}}, {"quantity": "adsorption energy, in eV", "methods_and_checks": ["Plane-wave PAW in the DFT code. Sites and paths were searched on a learned potential that was corrected to each member's first method, and were converged in every semilocal one, while any hybrid's values are single points. An adsorption energy is from the clean slab and the free atom, and is negative where the atom binds. Against 26 measured adsorption energies of metal atoms, nearly all on metals, r²SCAN+rVV10's median error is 26% (0.53 eV; always guessing the measured median gives 15%), and it binds too strongly in 21. That misses our mark of 10%."], "members": [{"member": "Fe(100)", "RPBE": -1.24, "r²SCAN+rVV10": -1.616}, {"member": "Nb(100)", "r²SCAN+rVV10": -1.889, "PBEsol": -1.852, "RPBE": -1.352}, {"member": "Mo(100)", "note": "Its own record lists a doubt.", "PBEsol": -2.42, "r²SCAN+rVV10": -2.449, "RPBE": -1.831}, {"member": "Ta(100)", "r²SCAN+rVV10": -1.886, "PBEsol": -1.779, "RPBE": -1.32}, {"member": "W(100)", "note": "Its own record lists a doubt.", "r²SCAN+rVV10": -2.662, "PBEsol": -2.509, "RPBE": -1.971}], "agreement": {"margin": 0.02, "all methods": {"on_each_member's_sign": {"agree": 5, "disagree": 0}, "on_each_pair's_order": {"agree": 9, "disagree": 0, "too_close_to_tell": 1}}, "r²SCAN+rVV10 against RPBE": {"on_each_member's_sign": {"agree": 5, "disagree": 0}, "on_each_pair's_order": {"agree": 9, "disagree": 0, "too_close_to_tell": 1}, "mean_difference": -0.558, "mean_absolute_difference_as_percent_of_the_mean_size": 36.1, "mean_absolute_difference_in_changes_between_members_as_percent_of_their_mean_size": 36.0}, "PBEsol against RPBE": {"on_each_member's_sign": {"agree": 4, "disagree": 0}, "on_each_pair's_order": {"agree": 6, "disagree": 0}, "mean_difference": -0.521, "mean_absolute_difference_as_percent_of_the_mean_size": 32.2, "mean_absolute_difference_in_changes_between_members_as_percent_of_their_mean_size": 17.6}}}]}